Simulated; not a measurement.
{"formula": "Y6PtIn2", "space_group": "P-62m", "property": "orbital make-up of the electronic states", "method": {"name": "r²SCAN, with Löwdin's projections of the states", "program": "our DFT code", "known_error": "In our tests on 61 crystals, our DFT code and VASP agreed within 0.05 eV on a centre and 1 point on a share nine times in ten, but another choice of orbitals often changes a share by 10 to 60% of itself, and typically moves a centre by 0.1 eV, or by 0.3 for an early metal's d and 0.7 for a metal's p."}, "notes": ["Our DFT code projects the states on free atoms' orbitals, made orthogonal by Löwdin's method, and our own script averages over energy, so counts and shares are approximate.", "A shell's centre is the mean energy of the middle 80% of its filled states, over all its element's atoms, and its marks are the means around their 10% and 90% points. Its count includes its share of the bonds, so a formally empty shell has one too.", "Energies are from the Fermi level, and states are counted down to −12 eV, or −17 for Y 4d, In 5s and In 5p. A shell may have gaps between its marks, so its centre is a mean and needn't be a level. Weight in a distant band can pull a mark far out, and the centre too.", "Densities of states are of both spins, and are converged to about 5%, except beside narrow peaks and in dips. Those at the Fermi level are averaged over about 0.1 eV, so beside a steep edge they take in its tail.", "The rest of the states lies in shells that aren't named, such as most elements' outer s, or in no orbital, as between the atoms. Most metals' empty p shells aren't projected on, so their neighbours' counts and shares take in part of that weight.", "The d shell of Y is wide enough to take in part of the neighbours' states, so its weight in the filled states and at the Fermi level can be too high.", "These states are calculated without spin–orbit coupling, which would split In 5p and Pt 5d.", "The remaining notes are on the crystal's structure and ground state.", "r²SCAN can give a metal moments that are too large, or that the real one lacks, and can choose the wrong order."], "values": {"filled_shells": {"Y 4d": {"electrons_per_atom": 2.0, "centre_eV": -1.48, "lower_mark_eV": -4.3, "upper_mark_eV": -0.2}, "Pt 5d": {"electrons_per_atom": 8.9, "centre_eV": -3.66, "lower_mark_eV": -4.0, "upper_mark_eV": -3.1}, "In 5s": {"electrons_per_atom": 1.2, "centre_eV": -5.51, "lower_mark_eV": -6.5, "upper_mark_eV": -3.3}, "In 5p": {"electrons_per_atom": 2.6, "centre_eV": -1.52, "lower_mark_eV": -3.3, "upper_mark_eV": -0.4}}, "states_at_the_fermi_level_per_eV_per_atom": 0.66, "mean_states_per_eV_per_atom_in_ranges_from_the_fermi_level": {"−1.5 to 0 eV": 0.86, "−0.3 to 0 eV": 0.83, "0 to 0.3 eV": 0.68, "0 to 1.5 eV": 0.89}, "shares_at_the_fermi_level_percent": {"Y 4d": 73, "In 5p": 13, "Pt 5d": 2, "In 5s": 1, "the rest": 12}, "states_at_the_fermi_level_per_eV_per_atom_of_its_element": {"Y 4d": 0.73, "Pt 5d": 0.12, "In 5s": 0.018, "In 5p": 0.37}}, "structure": {"cell": {"a": 8.712, "c": 3.872}, "sites": [["Y", "3f", 0.4003, 0, 0], ["Y", "3g", 0.7556, 0, 0.5], ["Pt", "1a", 0, 0, 0], ["In", "2d", "1/3", "2/3", 0.5]], "relaxed_in": "r²SCAN", "starting_structure": "a calculated one from the Alexandria database"}, "ground_state": {"method": "r²SCAN", "program": "our DFT code", "energy_above_hull_meV_per_atom": 14, "magnetic_order": "ferromagnetic"}, "notes_on_the_results": {"notes": ["Within 1.5 eV of the Fermi level the density of states, per eV and atom and averaged over about 0.1 eV, is highest (1.32) at −0.80 eV. It stays above half of that from −1.28 to −0.08 eV. Within 1.5 eV of the Fermi level it is lowest (0.42) at the lower end of that range."]}, "run_times": {"this_property": ["Our DFT code, r²SCAN single point with density of states (9 atoms, 225 k-points, 1,377-point k-mesh for the density of states, spin-polarised): 55 s on 16 vCPUs (AMD EPYC)."]}}